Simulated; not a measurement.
{"formula": "Sb2SiTe4", "space_group": "R-3m", "property": "lattice thermal conductivity", "of": {"temperature_K": 300}, "method": {"name": "harmonic phonons by finite displacements in r²SCAN+rVV10", "program": "Our DFT code for the forces and phonopy 4.13 for the interpolation, with our own scripts for the force constants and sums", "known_error": "In our tests of r²SCAN, 11 of 136 crystals with a measured structure had an imaginary mode, and in 7 crystals whose lowest mode was at 20i to 73i cm⁻¹, VASP's lay within 9 cm⁻¹ of it."}, "notes": ["The values leave out spin–orbit coupling.", "The remaining notes are on the crystal's structure and ground state.", "Without spin–orbit coupling, a narrow gap in r²SCAN+rVV10 of a compound of Sb, Te, Hg or Tl can be too wide as well as too narrow.", "With spin–orbit coupling a gap in r²SCAN+rVV10 is usually too narrow, so it needn't be nearer the real one than the gap without."], "values": {"conductivity_W_per_m_K": null}, "structure": {"cell": {"a": 4.22, "c": 41.272}, "sites": [["Sb", "6c", 0, 0, 0.4215], ["Si", "3a", 0, 0, 0], ["Te", "6c", 0, 0, 0.13], ["Te", "6c", 0, 0, 0.2947]], "relaxed_in": "r²SCAN+rVV10", "starting_structure": "a calculated one from the Alexandria database"}, "ground_state": {"method": "r²SCAN+rVV10", "program": "our DFT code", "energy_above_hull_meV_per_atom": 110, "magnetic_order": "none"}, "notes_on_the_results": {"notes": ["No conductivity was calculated, since the Boltzmann equation needs every phonon to be real.", "There are imaginary modes at 1 of the 4 wavevectors that were calculated. The lowest calculated mode is 23i cm⁻¹ at Γ. It has 46% of its kinetic energy on Sb, 33% on Te and 21% on Si, and moves the atoms mostly perpendicular to c. Si moves furthest. So the crystal would probably distort at 0 K, unless zero-point motion prevents it. Heat can make such a structure stable, which harmonic phonons can't show."]}, "run_times": {"this_property": ["Our DFT code, r²SCAN+rVV10 single point (7 atoms, 392 k-points): 16 s on 4 vCPUs (AMD EPYC).", "Our DFT code, r²SCAN+rVV10 single point, 28 runs: from 16 s (7 atoms, 392 k-points) to 44 s (14 atoms, 196 k-points) on 16 vCPUs (AMD EPYC), summing to 14 min.", "phonopy, phonon spectrum and thermal properties from given force constants (7 atoms): 1 s on 4 vCPUs (AMD EPYC).", "phonopy, phonon density of states from given force constants (7 atoms): 2 s on 4 vCPUs (AMD EPYC).", "Together these used 3.7 vCPU-hours."]}}